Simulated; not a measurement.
{"formula": "PdP2S6", "space_group": "C2", "property": "infrared spectrum", "method": {"name": "r²SCAN+rVV10, from the harmonic vibrations at Γ and the Born charges, with the response to a field in r²SCAN", "program": "dft", "known_error": "In our tests of r²SCAN on 200 measured infrared and Raman lines of 41 crystals, half of the frequencies were within 1.6% and nine in ten within 7%, soft ones worst, but no intensity was compared with a measurement."}, "notes": ["By symmetry, the optical modes are 12A + 12B, seen in both Raman and infrared spectra.", "Only a few kinds of bond are examined in naming a mode's motion, so it may also stretch others.", "The lines are at their harmonic, transverse frequencies. Stability away from Γ wasn't calculated. Intensities are areas, averaged over directions and for a mole of the formula as it's written. A relative one has the largest as 100. Brackets give the direction of the field that is absorbed. Only the main shares of the kinetic energy are given."], "caution": "Some of these results are doubtful; see the notes after them.", "structure": {"cell": {"a": 5.796, "b": 10.041, "c": 6.71, "beta": 106.09}, "sites": [["Pd", "2a", 0, 0, 0], ["P", "4c", 0.0541, 0.6668, 0.1678], ["S", "4c", 0.2357, 0.8402, 0.2465], ["S", "4c", 0.2389, 0.1591, 0.244], ["S", "4c", 0.2406, 0.0012, 0.7556]], "relaxed_in": "r²SCAN+rVV10", "starting_structure": "a calculated one from the Alexandria database"}, "values": {"infrared_active_lines": 24, "strongest_line_cm-1": 583, "its_intensity_km_per_mol": 434, "total_intensity_km_per_mol": 2003, "highest_polar_longitudinal_frequency_cm-1": 596, "lines": [{"frequency_cm-1": 101, "symmetry": "B (⊥ b)", "relative_intensity": 3, "raman_active": true, "kinetic_energy": "S 94%", "motion": "turns P₂S₆ groups"}, {"frequency_cm-1": 104, "symmetry": "A (∥ b)", "relative_intensity": 4, "raman_active": true, "kinetic_energy": "S 94%"}, {"frequency_cm-1": 143, "symmetry": "B (⊥ b)", "relative_intensity": 0, "raman_active": true, "kinetic_energy": "S 86%", "motion": "turns P₂S₆ groups"}, {"frequency_cm-1": 148, "symmetry": "B (⊥ b)", "relative_intensity": 0, "raman_active": true, "kinetic_energy": "S 90%", "motion": "bends P₂S₆ groups"}, {"frequency_cm-1": 151, "symmetry": "A (∥ b)", "relative_intensity": 0, "raman_active": true, "kinetic_energy": "S 92%", "motion": "bends P₂S₆ groups"}, {"frequency_cm-1": 167, "symmetry": "A (∥ b)", "relative_intensity": 0, "raman_active": true, "kinetic_energy": "S 100%", "motion": "bends P₂S₆ groups"}, {"frequency_cm-1": 176, "symmetry": "B (⊥ b)", "relative_intensity": 0, "raman_active": true, "kinetic_energy": "P 51%, Pd 29%, S 20%"}, {"frequency_cm-1": 203, "symmetry": "B (⊥ b)", "relative_intensity": 7, "raman_active": true, "kinetic_energy": "Pd 48%, S 34%, P 18%"}, {"frequency_cm-1": 204, "symmetry": "A (∥ b)", "relative_intensity": 7, "raman_active": true, "kinetic_energy": "Pd 48%, S 34%, P 18%"}, {"frequency_cm-1": 210, "symmetry": "B (⊥ b)", "relative_intensity": 2, "raman_active": true, "kinetic_energy": "S 76%, P 24%", "motion": "bends P₂S₆ groups"}, {"frequency_cm-1": 211, "symmetry": "A (∥ b)", "relative_intensity": 4, "raman_active": true, "kinetic_energy": "S 76%, P 24%", "motion": "bends P₂S₆ groups"}, {"frequency_cm-1": 281, "symmetry": "A (∥ b)", "relative_intensity": 9, "raman_active": true, "kinetic_energy": "S 89%", "motion": "bends P₂S₆ groups"}, {"frequency_cm-1": 284, "symmetry": "B (⊥ b)", "relative_intensity": 10, "raman_active": true, "kinetic_energy": "S 87%", "motion": "bends P₂S₆ groups"}, {"frequency_cm-1": 285, "symmetry": "A (∥ b)", "relative_intensity": 0, "raman_active": true, "kinetic_energy": "S 95%", "motion": "bends P₂S₆ groups"}, {"frequency_cm-1": 291, "symmetry": "B (⊥ b)", "relative_intensity": 37, "raman_active": true, "kinetic_energy": "S 82%", "motion": "bends P₂S₆ groups"}, {"frequency_cm-1": 294, "symmetry": "A (∥ b)", "relative_intensity": 34, "raman_active": true, "kinetic_energy": "S 82%", "motion": "bends P₂S₆ groups"}, {"frequency_cm-1": 320, "symmetry": "B (⊥ b)", "relative_intensity": 6, "raman_active": true, "kinetic_energy": "S 68%, Pd 25%", "motion": "stretches Pd–S"}, {"frequency_cm-1": 377, "symmetry": "A (∥ b)", "relative_intensity": 0, "raman_active": true, "kinetic_energy": "S 87%"}, {"frequency_cm-1": 438, "symmetry": "B (⊥ b)", "relative_intensity": 0, "raman_active": true, "kinetic_energy": "S 76%, P 24%", "motion": "stretches P–S symmetrically"}, {"frequency_cm-1": 557, "symmetry": "A (∥ b)", "relative_intensity": 80, "raman_active": true, "kinetic_energy": "P 60%, S 40%", "motion": "stretches P–S antisymmetrically"}, {"frequency_cm-1": 557, "symmetry": "B (⊥ b)", "relative_intensity": 75, "raman_active": true, "kinetic_energy": "P 60%, S 40%", "motion": "stretches P–S antisymmetrically"}, {"frequency_cm-1": 581, "symmetry": "A (∥ b)", "relative_intensity": 0, "raman_active": true, "kinetic_energy": "P 84%, S 16%"}, {"frequency_cm-1": 583, "symmetry": "B (⊥ b)", "relative_intensity": 100, "raman_active": true, "kinetic_energy": "P 58%, S 42%", "motion": "stretches P–S antisymmetrically"}, {"frequency_cm-1": 588, "symmetry": "A (∥ b)", "relative_intensity": 81, "raman_active": true, "kinetic_energy": "P 58%, S 42%", "motion": "stretches P–S antisymmetrically"}]}, "ground_state": {"method": "r²SCAN+rVV10", "program": "dft", "energy_above_hull_meV_per_atom": 48, "magnetic_order": "none"}, "notes_on_the_results": {"notes": ["The second strongest line, at 588 cm⁻¹, is 81% as strong as the strongest, so a small error could make them change places.", "The Born charges, as means over directions and each element's atoms, are 0.65 for Pd, 1.70 for P and −0.67 for S. A line's dipole needn't follow from the mean Born charges, since their principal values run from 0.27 to 2.47 for P and from −1.67 to 0.30 for S.", "The remaining notes are on the crystal's structure and ground state.", "At its size, the gap in r²SCAN+rVV10 is typically 20 to 40% too narrow, by our tests, and can be under half the real one."]}, "run_times": {"this_property": ["r²SCAN+rVV10 finite-difference Γ-point phonons with their ground state (9 atoms, 108 k-points): 2.6 min on 16 vCPUs (Intel Xeon).", "r²SCAN DFPT permittivity and Born charges with their ground state (9 atoms, 108 k-points, further k-points of its own for the field's response): 36 s on 16 vCPUs (Intel Xeon).", "Together these used 52 vCPU-minutes."]}}